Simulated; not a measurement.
{"formula": "Rb2Mn2US6", "space_group": "C2/m", "property": "relaxed structure and formation energy", "method": {"name": "r²SCAN+rVV10", "program": "dft", "known_error": "On compounds of Pa to Cm in our tests, with or without rVV10, it missed over 50 measured formation enthalpies by 0.07 to 0.08 eV per atom and 147 volumes by 2.2% on average. Its competing phases and elements may have used any of our builds. Put on one zero, their energies agreed within 0.13 meV per atom in nine of ten, but about one magnetic run in fifty ended in another state."}, "notes": ["A learned potential took the relaxation's first steps, and DFT finished it. No distortion of lower symmetry was looked for, except any that an order of spins or orbitals brings, so the crystal may be unstable against one.", "The values with spin–orbit coupling rest on a further run, with no atom moved and the spins started along c. All the others leave it out. With Pa to Cm we haven't tested the coupling's effect on the formation energy against measurement, and it can differ much between functionals and between programs.", "The hull is built from a list of measured and predicted phases of these elements, in the same method. Most of those were relaxed by a learned potential and then loosely by DFT, which in a few left the potential's cell as it was.", "In our tests the cohesive energies of 22 transition metals missed by 0.4 eV per atom on average, and a compound carries its elements' errors in proportion.", "In our tests the cohesive energies of Th to Cm missed by up to 1 eV per atom.", "A label such as S1 counts that element's sites, in the structure's order.", "Our list of phases has no other structure of this formula, so none was compared.", "A partly filled 5f shell has several states in r²SCAN, and a calculation can end in one that is up to 0.1 eV per atom above the lowest, with another gap and another ranking of the magnetic orders.", "The moments on uranium are the spins alone, without the orbital moment, which opposes the spin and is usually as large or larger. The real moments on uranium, and their order, may be quite different, or they may vanish.", "Uranium has no stable isotope, so this crystal is radioactive.", "r²SCAN+rVV10 can give a metal moments that are too large, or that the real one lacks, and can choose the wrong order."], "caution": "Some of these results are doubtful; see the notes after them.", "values": {"formation_energy_eV_per_atom": -1.36, "energy_above_hull_meV_per_atom": 30, "cohesive_energy_eV_per_atom": 4.36, "band_gap_eV": 0.0, "states_at_fermi_level_per_eV_per_atom": 0.15, "unenhanced_sommerfeld_coefficient_mJ_per_K2_per_mol_of_atoms": 0.36, "density_g_per_cm3": 4.2, "volume_Å3_per_atom": 25.56, "magnetic_order": "ferromagnetic", "kind_of_order_is_decided_in_this_method": false, "net_moment_μB_per_formula_unit": 10.0, "formation_energy_with_spin_orbit_eV_per_atom": -1.368, "band_gap_with_spin_orbit_eV": 0.0, "states_at_fermi_level_with_spin_orbit_per_eV_per_atom": 0.16, "dimensions_of_bonding": 3, "is_polar": false, "nearest_neighbours_Å": {"Mn–S": 2.47, "U–S": 2.6, "Rb–S": 3.23}, "neighbours": {"Rb": "6 S (2 at 3.23, 2 at 3.30 and 2 at 3.33 Å)", "Mn": "6 S (2 at 2.47, 2 at 2.49 and 2 at 2.67 Å) [MnS₆ octahedron, angles 84 to 93°]", "U": "6 S (4 at 2.60 and 2 at 2.68 Å) [US₆ octahedron, angles 86 to 94°]", "S1": "2 Mn at 2.49 Å, 1 U at 2.68 Å and 2 Rb at 3.33 Å", "S2": "2 Mn at 2.47 and 2.67 Å, 1 U at 2.60 Å and 2 Rb at 3.23 and 3.30 Å"}, "shortest_distances_of_other_pairs_Å": {"Rb–Rb": 3.62, "Mn–U": 3.63, "Mn–Mn": 3.69}, "lowest_mixture_of_other_formulas": [{"formula": "RbUS3", "space_group": "Pm-3m", "share_of_atoms": 0.455, "formation_energy_eV_per_atom": -1.635, "structure_is_from": "Alexandria"}, {"formula": "Rb2Mn3S4", "space_group": "Ibam", "share_of_atoms": 0.409, "formation_energy_eV_per_atom": -1.315, "structure_is_from": "the Materials Project"}, {"formula": "MnS2", "space_group": "P-3m1", "share_of_atoms": 0.136, "formation_energy_eV_per_atom": -0.8, "structure_is_by_analogy": true}], "energy_above_that_mixture_meV_per_atom": 30}, "structure": {"cell": {"a": 6.55, "b": 10.959, "c": 8.169, "beta": 106.47}, "sites": [["Rb", "4g", 0, 0.1654, 0], ["Mn", "4h", 0, 0.3316, 0.5], ["U", "2c", 0, 0, 0.5], ["S", "4i", 0.2904, 0, 0.3256], ["S", "8j", 0.2216, 0.1741, 0.6838]], "relaxed_in": "r²SCAN+rVV10", "before_relaxation": {"source": "a calculated one from the Alexandria database", "space_group": "C2/m", "cell": {"a": 6.567, "b": 11.046, "c": 8.237, "beta": 106.32}, "sites": [["Rb", "4g", 0, 0.1663, 0], ["Mn", "4h", 0, 0.3312, 0.5], ["U", "2c", 0, 0, 0.5], ["S", "4i", 0.2882, 0, 0.3281], ["S", "8j", 0.2222, 0.1731, 0.6811]]}}, "notes_on_the_results": {"notes": ["The states at the Fermi level are averaged over about 0.1 eV. Its bands overlap so little that this average may be what gives it most of them, so they and the Sommerfeld coefficient are only rough.", "Through its 6 S, Mn shares edges with 3 Mn and 3 U. Through its 6 S, U shares edges with 6 Mn. That count leaves out Rb.", "The formation energy is relative to bcc Rb, antiferromagnetic δ-Mn (lower in r²SCAN+rVV10 than its usual form), α-U and orthorhombic S₈.", "The magnetic order is undecided, since the lowest states are too close to rank with confidence.", "Any gap is under 0.05 eV, as the valence and conduction bands touch or nearly do. r²SCAN puts the filled 5f levels of uranium too high and the empty ones too low, which can close a gap, and then makes its magnetic order unreliable.", "With spin–orbit coupling it has no gap, as the valence and conduction bands, of both spins together, touch. Without it there is none, as they touch.", "Its bands, in r²SCAN+rVV10, touch or overlap only slightly, and that functional can close a real gap."]}, "run_times": {"relaxation_and_ground_state": ["The learned potential PET-OMat, first guess at the structure, which DFT may not use (11 atoms): 11 s on 4 vCPUs (AMD EPYC).", "r²SCAN+rVV10 single point (11 atoms, 40 k-points, spin-polarised): 29 s on 4 vCPUs (Intel Xeon).", "r²SCAN+rVV10 single point, 23 runs (spin-polarised): from 11 s (11 atoms, 135 k-points, light settings) to 74 s (22 atoms, 192 k-points) on 16 vCPUs (Intel Xeon), summing to 12 min.", "r²SCAN+rVV10 relaxation (11 atoms, 180 k-points, spin-polarised, 12 steps): 4.1 min on 16 vCPUs (Intel Xeon).", "r²SCAN+rVV10 single point with band energies, 5 runs (11 atoms, 384 k-points, spin-polarised): from 40 s (bands at 5 k-points) to 69 s (bands at 30 k-points) on 16 vCPUs (Intel Xeon), summing to 4.3 min.", "r²SCAN+rVV10 single point with density of states (11 atoms, 63 k-points, 504-point k-mesh for the density of states, spin-polarised): 50 s on 16 vCPUs (Intel Xeon).", "r²SCAN+rVV10+SOC single point with density of states (11 atoms, 63 k-points, 504-point k-mesh for the density of states): 5.3 min on 16 vCPUs (Intel Xeon).", "r²SCAN+rVV10+SOC single point with band energies (11 atoms, 63 k-points, bands at 20 k-points): 28 s on 16 vCPUs (Intel Xeon).", "Together these used 7.4 vCPU-hours."]}}